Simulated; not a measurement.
{"title": "F₂ breaking the C–C dimer bond of (*C)₂(*CF)CF, on diamond(100)-(2×1), with one F on each dimer atom", "sort": "cleavage of a dimer bond", "process": "chemical etching, by neutral molecules or atoms in a vacuum, with no ions, light or solvent", "equation": "(*C)₂(*CF)CF + F₂(g) → (*C)₂CF₂ + *CF₂", "notation": "A star marks an atom that is bound to the rest of the solid, a dot a dangling bond, and (g) one molecule or atom in the gas.", "surface": "diamond(100)-(2×1), with one F on each dimer atom. It was made from the H-ended face, with F in place of each H.", "molecules": ["F₂, fluorine"], "series": [{"series": "A molecule breaks one of a surface atom's bonds (the proton's relay: none; the surface: diamond(100)-(2×1), with one F on each dimer atom; the site: 1; the bond: to *CF (a dimer bond); the atom's end groups: F; the atom's bonds to the solid: 3)", "what_changes": "the etchant", "here": "F₂"}, {"series": "A molecule breaks one of a surface atom's bonds (the etchant: F₂; the proton's relay: none; the surface: diamond(100)-(2×1), with one F on each dimer atom; the site: 1; the atom's end groups: F; the atom's bonds to the solid: 3; the kind of bond: one to the solid)", "what_changes": "the bond", "here": "to *CF (a dimer bond)"}, {"series": "A molecule breaks one of a surface atom's bonds (the etchant: F₂; the proton's relay: none; the atom's end groups: F; the atom's bonds to the solid: 3; the kind of bond: one to the solid)", "what_changes": "the surface and its site, and where an atom has unlike bonds the one that breaks", "here": "diamond(100)-(2×1), with one F on each dimer atom; site 1; (*C)₂(*CF)CF; bond to *CF (a dimer bond)"}, {"series": "A molecule breaks one of a surface atom's bonds (the etchant: F₂; the proton's relay: none; the surface: diamond(100)-(2×1), with one F on each dimer atom; the site: 1; the atom's end groups at first: F; the kind of bond: one to the solid; the earlier steps' gas: F₂)", "what_changes": "the number of earlier steps on that atom, and where an atom has unlike bonds the one that breaks", "here": "0, (*C)₂(*CF)CF, bond to *CF (a dimer bond)"}], "method": {"slab": "The slab was cut from the bulk crystal, with 8 atomic layers and a back of H-ended dimers. The lowest 3 layers and their H are held. For this record DFT relaxed all but the 64 held atoms of the slab's 160 (C₁₂₈H₁₆F₁₆), in a periodic cell of 10.06 by 10.06 Å at 90° (1.01 nm²) that is 25 Å high.", "dft": "Plane-wave PAW DFT, with a cutoff of 570 eV (around which the plane waves fade out), a 2×2 mesh of k-points shifted from Γ by 0.5 and 0.5 of a step, Gaussian smearing of 0.01 eV and a dipole correction. Each gas is one molecule in a box, at the same cutoff. Structures were converged on r²SCAN+rVV10's own forces, to 0.03 eV/Å unless a doubt says otherwise, by our optimiser, in which a learned potential only chooses the next point. Each energy is then a single point with a search for lower electronic states, magnetic ones included. The values in HSE06-D3(BJ), rev-vdW-DF2, RPBE and ωB97M-V are such single points on r²SCAN+rVV10's structures, and not those methods' own minima or saddles. RPBE has no dispersion term, so can put a state that dispersion binds, as it does a large adsorbed molecule, far too high.", "search": "Paths were searched with the potential PET-MAD (PET-MAD-S 1.6, learned from r²SCAN without spin), with D3(BJ) added. From 1 choice of reacting atoms it relaxed 80 poses with the bonds half made, tried to climb from 2 of them to saddles, and drove the bonds from 26 other starts, and found 0 paths. One of the lowest paths was then tried in DFT. A path, or another reaction altogether, may exist. Beside those counts, a second search from 22 new starts, with another learned potential, offered DFT one further path. Paths that begin after some other reaction were refused. Products with no other broken bond were also sought from every side of the bond. A further try sought open lines along which to lead the etchant to the bond, but none looked promising in PET-MAD, so DFT followed none.", "zero_point_terms": "They are harmonic, from the vibrations of 10 atoms at and around the reacting bonds, with all the others held.", "warnings": "The optimiser's points go through the program's interface for dynamics, which can warn of a trajectory's energy whenever the search jumps to an unrelated structure. A real change of electronic state at a given structure shows against its single point, and is then listed as a doubt."}, "known_errors": ["Where 17 saddles from the same search were set against experiments, mostly for small molecules on silicon and metals, r²SCAN+rVV10's energy from the gas was off by 0.38 eV on average (70% of their mean size), and too low in 16. Against seven measured activation energies of eliminations from silanes, halodisilanes and germanes in the gas, r²SCAN+rVV10 with zero-point terms was off by 0.18 eV on average (8%), and missed our mark on the changes between like reactions (0.28 eV off, or about 100% of their mean size). On those molecules ωB97M-V (7%) and CCSD(T) (5%) met our marks. The highest step of one atom's removal didn't predict the measured activation energies of eight whole etches of Si and SiO₂, and missed our mark. Three of those, all by halogens or their atoms, had a stage for which no path to a stable product was found, and the other five were off by 0.8 eV on average (about 80%).", "In a random 44 steps with a whole barrier, a harder search from another seed moved that by a mean 0.04 eV (3%), and lowered no highest saddle by over 0.05 eV, but in two it found only a barrier 0.3 or 0.5 eV (5 or 48%) higher. Of eight with a partial or stray path, it lowered one by 1.05 eV (75% of those barriers' mean). Of 11 with no barrier, it gave a saddle in one. ", "Energies are electronic ones, extrapolated to no smearing, with no zero-point, thermal or entropy terms and no spin–orbit coupling. They hold for this slab and coverage, and the slab's size wasn't varied for this case."], "doubts": ["In this step both of the molecule's halves form new bonds. A step in which one atom is taken and the rest escapes as a radical wasn't searched, and may be easier."], "reacting_bonds": {"mechanism_searched": "The reacting C atom gains F, and the C atom from which it parts gains F.", "where_the_product's_search_began": "directly", "bonds_to_form": ["C113–F161", "C116–F162"], "bonds_to_break": ["F161–F162", "C113–C116"]}, "outcome": "No path for this step was found, so the barrier is unknown. The search ended thus: “It reacted in another way first.” The product is the lowest that a separate search with the potential found, relaxed by DFT.", "values": [{"quantity": "barrier", "definition": "No path was found.", "eV": null}, {"quantity": "adsorption energy", "definition": "The energy of the adsorbed complex less that of the reactants apart. It's negative where the gas binds, before it reacts. Only places near the reacting sites were searched.", "eV": {"r²SCAN+rVV10": -0.12, "HSE06-D3(BJ)": -0.04, "rev-vdW-DF2": -0.07, "RPBE": 0.07, "ωB97M-V": -0.1}, "agreement": "The slab's 4 methods with dispersion agree on the sign, and span 0.08 eV, or 67% of r²SCAN+rVV10's value. RPBE, without dispersion, has the opposite sign to r²SCAN+rVV10.", "zero_point_term_to_add_eV": {"r²SCAN+rVV10": 0.01}}, {"quantity": "reaction energy", "definition": "The energy of the surface after the step less that of the reactants apart. It's negative where the step releases energy.", "eV": {"r²SCAN+rVV10": 3.21, "HSE06-D3(BJ)": 3.8, "rev-vdW-DF2": 3.68, "RPBE": 5.31, "ωB97M-V": 3.36}, "agreement": "The slab's 4 methods with dispersion agree on the sign, and span 0.59 eV, or 18% of r²SCAN+rVV10's value. RPBE, without dispersion, has the same sign as r²SCAN+rVV10.", "zero_point_term_to_add_eV": {"r²SCAN+rVV10": 0.11}}], "states": {"about": "All of these are r²SCAN+rVV10's, unless a key names another method. An atom's number is its place in the cell, and a bonded neighbour is any atom within about 1.3 times the sum of the covalent radii, which at a saddle can be a mere contact. Energies count from the surface before the step, with any arriving gas far away. A slab's gap and edges are those of the whole thin slab at its k-points, surface states and underside included, so they aren't the material's own. Those points omit Γ, so they can overstate even the slab's gap, and serve only to compare states. Where a molecule has no bound empty level, its LUMO is a state of its box. The dipole is the whole cell's, and is positive where its positive end is on top.", "in_order": [{"state": "the surface before the step", "is": "a minimum", "lengths_Å": {"C113–C116": 1.62}, "bonded_neighbours_Å": {"C113": "F145 1.35, C102 1.54, C98 1.54, C116 1.62", "C116": "F148 1.35, C101 1.54, C97 1.54, C113 1.62"}, "bader_charges_e": {"C113": 0.66, "C116": 0.65}, "gap_eV": {"r²SCAN+rVV10": 4.16, "HSE06-D3(BJ)": 4.56}, "band_edges_from_the_vacuum_eV": {"r²SCAN+rVV10": {"highest_filled": -8.59, "lowest_empty": -4.43}, "HSE06-D3(BJ)": {"highest_filled": -9.35, "lowest_empty": -4.79}}, "dipole_e_Å": -2.33}, {"state": "the arriving gas", "is": "a molecule of F₂", "lengths_Å": {"F161–F162": 1.4}, "bonded_neighbours_Å": {"F161": "F162 1.40", "F162": "F161 1.40"}, "bader_charges_e": {"F161": 0.0, "F162": 0.0}, "homo_lumo_gap_eV": {"r²SCAN+rVV10": 4.73, "HSE06-D3(BJ)": 7.19}}, {"state": "the adsorbed complex", "is": "a minimum off the path, the lowest that was found with the gas whole, which may lie at another site", "energy_eV": -0.12, "lengths_Å": {"F161–F162": 1.4, "F162–F145": 2.89, "F162–F148": 2.9}, "bonded_neighbours_Å": {"F145": "C113 1.35", "F148": "C116 1.35", "F161": "F162 1.40", "F162": "F161 1.40"}, "bader_charges_e": {"F145": -0.65, "F148": -0.65, "F161": 0.0, "F162": 0.0, "sum over the atoms from the gas": 0.0}, "gap_eV": {"r²SCAN+rVV10": 3.4, "HSE06-D3(BJ)": 4.56}, "dipole_e_Å": -2.33}, {"state": "the surface after the step", "is": "a minimum", "energy_eV": 3.21, "lengths_Å": {"C113–F161": 1.37, "C116–F162": 1.37, "F161–F162": 1.97, "C113–C116": 2.59}, "bonded_neighbours_Å": {"C113": "F145 1.34, F161 1.37, C98 1.57, C102 1.61", "C116": "F148 1.33, F162 1.37, C101 1.56, C97 1.61", "F161": "C113 1.37", "F162": "C116 1.37"}, "bader_charges_e": {"C113": 1.2, "C116": 1.2, "F161": -0.62, "F162": -0.62, "sum over the atoms from the gas": -1.24}, "gap_eV": {"r²SCAN+rVV10": 4.04, "HSE06-D3(BJ)": 4.46}, "band_edges_from_the_vacuum_eV": {"r²SCAN+rVV10": {"highest_filled": -8.46, "lowest_empty": -4.42}, "HSE06-D3(BJ)": {"highest_filled": -9.24, "lowest_empty": -4.78}}, "dipole_e_Å": -2.32}]}, "structures": {"about": "Positions in Å of the reacting groups and the atoms that hold them, with the vacuum along +z. The minima and saddles are r²SCAN+rVV10's. The slab is periodic in its plane, so two bonded atoms may be printed a cell apart.", "the surface before the step": "C97 6.29 6.39 12.29; C98 6.29 8.75 12.31; C101 8.80 6.39 12.29; C102 8.80 8.75 12.31; C113 7.55 8.37 13.12; C116 7.55 6.75 13.10; F145 7.55 8.81 14.39; F148 7.55 6.28 14.36", "the surface after the step": "C97 6.31 6.49 12.35; C98 6.26 8.91 12.33; C101 8.84 6.24 12.30; C102 8.78 8.65 12.37; C113 7.49 8.87 13.30; C116 7.62 6.28 13.27; F145 8.11 9.81 14.01; F148 7.04 5.32 13.98; F161 6.86 8.28 14.37; F162 8.25 6.88 14.33"}, "run_times": ["r²SCAN+rVV10 relaxation, with the learned potential PET-MAD choosing the steps, 8 runs (160 to 162 atoms): 65 to 225 s each on 16 vCPUs (AMD EPYC, AMD EPYC 9755, Intel Xeon).", "r²SCAN+rVV10 single point, with a search for lower electronic states, 14 runs (160 to 162 atoms): 173 to 1,451 s each on 16 vCPUs (AMD EPYC, AMD EPYC 9755, Intel Xeon, Intel Xeon 6975P-C).", "search for the step's paths with the learned potential PET-MAD and D3(BJ), 2 runs (162 atoms): 2,232 to 4,111 s each on 16 vCPUs (AMD EPYC, Intel Xeon).", "starts for a second search with the learned potential PET-MAD and D3(BJ), 2 runs (162 atoms): 181 to 302 s each on 8 vCPUs (AMD EPYC, Intel Xeon).", "searches for saddles and their ends with a learned potential, and not DFT, 2 runs (162 atoms): 115 to 169 s each on one shared H100.", "single points on a second search's paths with the learned potential PET-MAD and D3(BJ), 2 runs (162 atoms): 50 to 54 s each on 4 vCPUs (Intel Xeon).", "r²SCAN+rVV10 relaxation of a molecule in the DFT code, with the learned potential PET-MAD choosing the steps (2 atoms): 16 s on 8 vCPUs (AMD EPYC).", "r²SCAN+rVV10 single point of a molecule in the DFT code, with a search for lower electronic states (2 atoms): 18 s on 8 vCPUs (AMD EPYC).", "r²SCAN+rVV10 search for saddles and their ends in the DFT code, with the learned potential PET-MAD choosing the steps, 3 runs (162 atoms): 1,891 to 50,179 s each on 16 vCPUs (AMD EPYC, AMD EPYC 9755).", "search for the lowest product with the learned potential PET-MAD and D3(BJ) (162 atoms): 567 s on 16 vCPUs (AMD EPYC).", "rev-vdW-DF2 single point of a molecule in the DFT code, with a search for lower electronic states (2 atoms): 8 s on 8 vCPUs (AMD EPYC).", "RPBE single point of a molecule in the DFT code, with a search for lower electronic states (2 atoms): 5 s on 8 vCPUs (AMD EPYC).", "HSE06-D3(BJ) single point of a molecule in the DFT code, with a search for lower electronic states (2 atoms): 14 s on 8 vCPUs (AMD EPYC).", "ωB97M-V single point of a molecule in the DFT code, with a search for lower electronic states (2 atoms): 33 s on 8 vCPUs (AMD EPYC).", "rev-vdW-DF2 single point, with a search for lower electronic states, 3 runs (160 to 162 atoms): 97 to 203 s each on 16 vCPUs (Intel Xeon, Intel Xeon 6975P-C).", "RPBE single point, with a search for lower electronic states, 3 runs (160 to 162 atoms): 107 to 124 s each on 16 vCPUs (AMD EPYC 9755, Intel Xeon, Intel Xeon 6975P-C).", "HSE06-D3(BJ) single point, with a search for lower electronic states, 3 runs (160 to 162 atoms): 21 to 22 s each on one H100.", "ωB97M-V single point, with a search for lower electronic states, 3 runs (160 to 162 atoms): 55 to 62 s each on one H100.", "r²SCAN+rVV10 force constants by finite differences in the DFT code, 6 runs (160 to 162 atoms): 759 to 4,862 s each on 16 vCPUs (AMD EPYC, AMD EPYC 9755, Intel Xeon, Intel Xeon 6975P-C).", "r²SCAN+rVV10 force constants by finite differences in the DFT code (2 atoms): 20 s on 8 vCPUs (AMD EPYC).", "rev-vdW-DF2 single points on 3 structures in the DFT code, with a search for lower electronic states (162 atoms): 1,255 s on 16 vCPUs (AMD EPYC 9755).", "RPBE single points on 3 structures in the DFT code, with a search for lower electronic states (162 atoms): 1,501 s on 16 vCPUs (AMD EPYC 9755).", "HSE06-D3(BJ) single points on 3 structures in the DFT code, with a search for lower electronic states (162 atoms): 113 s on one H100.", "single points of a molecule or a capped cluster in HSE06-D3(BJ), ωB97M-V, r²SCAN+rVV10, in a triple-zeta basis, in the DFT code, 3 runs (2 to 25 atoms): 4 to 45 s each on 8 vCPUs (AMD EPYC, AMD EPYC 9755).", "CCSD(T) of a molecule or a capped cluster in a triple-zeta basis, with MP2 in a quadruple-zeta one, in the DFT code, 2 runs (23 to 25 atoms): 157 to 237 s each on 32 vCPUs (AMD EPYC 9755).", "CCSD(T) of a molecule or a capped cluster in a triple-zeta basis, with MP2 in a quadruple-zeta one, in the DFT code (2 atoms): 6 s on 8 vCPUs (AMD EPYC).", "search for open lines to the bond with the learned potential PET-MAD and D3(BJ) (162 atoms): 1,624 s on 16 vCPUs (AMD EPYC 9755).", "search for an intact product with the learned potential PET-MAD and D3(BJ) (162 atoms): 869 s on 16 vCPUs (AMD EPYC 9755)."]}